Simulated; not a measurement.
{"series": "Ions by the loss of X from In(SiMe3)X2, in the gas", "what_changes": "the ligand X", "about": "These values are gathered from the members' own records, and the series may have further members that aren't given here. A pair of members is compared in the methods that have both. The methods disagree on it if two put it in opposite orders, each by more than any stated margin, and it's otherwise too close to tell if one is within that margin. Signs are counted likewise. A percentage is null where the mean size is within the margin. Agreement between methods doesn't show that they're right.", "quantities": [{"quantity": "the threshold at 0 K of dissociative attachment, with the electron on what is lost, in eV", "methods_and_checks": ["A threshold is the least energy that an electron has to bring for the parts at rest, with no barrier or resonance calculated, and a negative one means that the step gives out energy. Single points in PySCF, in a triple-zeta basis with diffuse functions (quadruple zeta for CCSD(T)), on ωB97X-D3(BJ) structures, with a shared spin–orbit shift and, unless the value is vertical, zero-point energy. A member may never have been made. Each ion has the lowest form that any start reached. Other isomers weren't searched for, and may lie lower. Thresholds of attachment aren't checked against measurements."], "members": [{"member": "e⁻ + InH2(SiMe3) → InH(SiMe3) + H⁻ (X = H)", "ωB97M-V": 2.23, "PBE0-D3(BJ)": 2.24, "r²SCAN-D4": 2.17, "B2GP-PLYP-D3(BJ)": 2.35, "CCSD(T)": 2.24}, {"member": "e⁻ + InMe2(SiMe3) → InMe(SiMe3) + CH3⁻ (X = Me)", "ωB97M-V": 2.64, "PBE0-D3(BJ)": 2.62, "r²SCAN-D4": 2.51, "B2GP-PLYP-D3(BJ)": 2.62, "CCSD(T)": 2.61}, {"member": "e⁻ + In(SiMe3)Cl2 → In(SiMe3)Cl + Cl⁻ (X = Cl)", "ωB97M-V": 0.42, "PBE0-D3(BJ)": 0.38, "r²SCAN-D4": 0.34, "B2GP-PLYP-D3(BJ)": 0.39, "CCSD(T)": 0.43}], "agreement": {"margin": 0.05, "all methods": {"on_each_member's_sign": {"agree": 3, "disagree": 0}, "on_each_pair's_order": {"agree": 3, "disagree": 0}}, "PBE0-D3(BJ) against ωB97M-V": {"on_each_member's_sign": {"agree": 3, "disagree": 0}, "on_each_pair's_order": {"agree": 3, "disagree": 0}, "mean_difference": -0.0167, "mean_absolute_difference_as_percent_of_the_mean_size": 1.3, "mean_absolute_difference_in_changes_between_members_as_percent_of_their_mean_size": 2.3}, "r²SCAN-D4 against ωB97M-V": {"on_each_member's_sign": {"agree": 3, "disagree": 0}, "on_each_pair's_order": {"agree": 3, "disagree": 0}, "mean_difference": -0.09, "mean_absolute_difference_as_percent_of_the_mean_size": 5.1, "mean_absolute_difference_in_changes_between_members_as_percent_of_their_mean_size": 3.2}, "B2GP-PLYP-D3(BJ) against ωB97M-V": {"on_each_member's_sign": {"agree": 3, "disagree": 0}, "on_each_pair's_order": {"agree": 3, "disagree": 0}, "mean_difference": 0.0233, "mean_absolute_difference_as_percent_of_the_mean_size": 3.2, "mean_absolute_difference_in_changes_between_members_as_percent_of_their_mean_size": 6.8}, "CCSD(T) against ωB97M-V": {"on_each_member's_sign": {"agree": 3, "disagree": 0}, "on_each_pair's_order": {"agree": 3, "disagree": 0}, "mean_difference": -0.00333, "mean_absolute_difference_as_percent_of_the_mean_size": 0.9, "mean_absolute_difference_in_changes_between_members_as_percent_of_their_mean_size": 1.8}}}, {"quantity": "the threshold at 0 K of dissociative ionisation, in eV", "methods_and_checks": ["A threshold is the least energy that an electron has to bring for the parts at rest, with no barrier or resonance calculated, and a negative one means that the step gives out energy. Single points in PySCF, in a triple-zeta basis with diffuse functions (quadruple zeta for CCSD(T)), on ωB97X-D3(BJ) structures, with a shared spin–orbit shift and, unless the value is vertical, zero-point energy. A member may never have been made. Each ion has the lowest form that any start reached. Other isomers weren't searched for, and may lie lower. The check that follows covers only the members that are marked as within it. On 16 measured thresholds of dissociative ionisation (of halomethanes, three hydrides and three carbonyls), ωB97M-V is off by a mean of 0.25 eV (2.1%), which passes the limit of 3% that was set beforehand, as do its trends."], "members": [{"member": "e⁻ + InH2(SiMe3) → InH(SiMe3)⁺ + H + 2 e⁻ (X = H)", "ωB97M-V": 8.65, "PBE0-D3(BJ)": 8.5, "r²SCAN-D4": 8.61, "B2GP-PLYP-D3(BJ)": 8.48, "CCSD(T)": 8.68}, {"member": "e⁻ + InMe2(SiMe3) → InMe(SiMe3)⁺ + CH3 + 2 e⁻ (X = Me)", "ωB97M-V": 8.04, "PBE0-D3(BJ)": 7.9, "r²SCAN-D4": 7.81, "B2GP-PLYP-D3(BJ)": 7.88, "CCSD(T)": 8.07}, {"member": "e⁻ + In(SiMe3)Cl2 → In(SiMe3)Cl⁺ (rearranged) + Cl + 2 e⁻ (X = Cl)", "note": "In(SiMe3)Cl⁺ has 1 stretched or broken In–Si bond (3.79 Å) and 1 new Si–Cl contact at a bonding distance (2.17 Å). So this value isn't comparable with an intact ion's.", "ωB97M-V": 8.91, "PBE0-D3(BJ)": 8.93, "r²SCAN-D4": 9.08, "B2GP-PLYP-D3(BJ)": 8.77, "CCSD(T)": 8.86}], "agreement": {"margin": 0.05, "all methods": {"on_each_member's_sign": {"agree": 3, "disagree": 0}, "on_each_pair's_order": {"agree": 3, "disagree": 0}}, "PBE0-D3(BJ) against ωB97M-V": {"on_each_member's_sign": {"agree": 3, "disagree": 0}, "on_each_pair's_order": {"agree": 3, "disagree": 0}, "mean_difference": -0.09, "mean_absolute_difference_as_percent_of_the_mean_size": 1.2, "mean_absolute_difference_in_changes_between_members_as_percent_of_their_mean_size": 19.5}, "r²SCAN-D4 against ωB97M-V": {"on_each_member's_sign": {"agree": 3, "disagree": 0}, "on_each_pair's_order": {"agree": 3, "disagree": 0}, "mean_difference": -0.0333, "mean_absolute_difference_as_percent_of_the_mean_size": 1.7, "mean_absolute_difference_in_changes_between_members_as_percent_of_their_mean_size": 46.0}, "B2GP-PLYP-D3(BJ) against ωB97M-V": {"on_each_member's_sign": {"agree": 3, "disagree": 0}, "on_each_pair's_order": {"agree": 3, "disagree": 0}, "mean_difference": -0.157, "mean_absolute_difference_as_percent_of_the_mean_size": 1.8, "mean_absolute_difference_in_changes_between_members_as_percent_of_their_mean_size": 3.4}, "CCSD(T) against ωB97M-V": {"on_each_member's_sign": {"agree": 3, "disagree": 0}, "on_each_pair's_order": {"agree": 3, "disagree": 0}, "mean_difference": 0.00333, "mean_absolute_difference_as_percent_of_the_mean_size": 0.4, "mean_absolute_difference_in_changes_between_members_as_percent_of_their_mean_size": 9.2}}}, {"quantity": "the threshold at 0 K of dissociative attachment, with the electron on what remains, in eV", "methods_and_checks": ["A threshold is the least energy that an electron has to bring for the parts at rest, with no barrier or resonance calculated, and a negative one means that the step gives out energy. Single points in PySCF, in a triple-zeta basis with diffuse functions (quadruple zeta for CCSD(T)), on ωB97X-D3(BJ) structures, with a shared spin–orbit shift and, unless the value is vertical, zero-point energy. A member may never have been made. Each ion has the lowest form that any start reached. Other isomers weren't searched for, and may lie lower. Thresholds of attachment aren't checked against measurements."], "members": [{"member": "e⁻ + InH2(SiMe3) → InH(SiMe3)⁻ + H (X = H)", "ωB97M-V": 1.6, "PBE0-D3(BJ)": 1.51, "r²SCAN-D4": 1.53, "B2GP-PLYP-D3(BJ)": 1.5, "CCSD(T)": 1.48}, {"member": "e⁻ + InMe2(SiMe3) → InMe(SiMe3)⁻ + CH3 (X = Me)", "ωB97M-V": 1.39, "PBE0-D3(BJ)": 1.34, "r²SCAN-D4": 1.16, "B2GP-PLYP-D3(BJ)": 1.29, "CCSD(T)": 1.26}, {"member": "e⁻ + In(SiMe3)Cl2 → In(SiMe3)Cl⁻ + Cl (X = Cl)", "ωB97M-V": 2.07, "PBE0-D3(BJ)": 2.08, "r²SCAN-D4": 2.13, "B2GP-PLYP-D3(BJ)": 2.01, "CCSD(T)": 1.95}], "agreement": {"margin": 0.05, "all methods": {"on_each_member's_sign": {"agree": 3, "disagree": 0}, "on_each_pair's_order": {"agree": 3, "disagree": 0}}, "PBE0-D3(BJ) against ωB97M-V": {"on_each_member's_sign": {"agree": 3, "disagree": 0}, "on_each_pair's_order": {"agree": 3, "disagree": 0}, "mean_difference": -0.0433, "mean_absolute_difference_as_percent_of_the_mean_size": 3.0, "mean_absolute_difference_in_changes_between_members_as_percent_of_their_mean_size": 14.7}, "r²SCAN-D4 against ωB97M-V": {"on_each_member's_sign": {"agree": 3, "disagree": 0}, "on_each_pair's_order": {"agree": 3, "disagree": 0}, "mean_difference": -0.08, "mean_absolute_difference_as_percent_of_the_mean_size": 7.1, "mean_absolute_difference_in_changes_between_members_as_percent_of_their_mean_size": 42.6}, "B2GP-PLYP-D3(BJ) against ωB97M-V": {"on_each_member's_sign": {"agree": 3, "disagree": 0}, "on_each_pair's_order": {"agree": 3, "disagree": 0}, "mean_difference": -0.0867, "mean_absolute_difference_as_percent_of_the_mean_size": 5.1, "mean_absolute_difference_in_changes_between_members_as_percent_of_their_mean_size": 5.9}, "CCSD(T) against ωB97M-V": {"on_each_member's_sign": {"agree": 3, "disagree": 0}, "on_each_pair's_order": {"agree": 3, "disagree": 0}, "mean_difference": -0.123, "mean_absolute_difference_as_percent_of_the_mean_size": 7.3, "mean_absolute_difference_in_changes_between_members_as_percent_of_their_mean_size": 1.5}}}]}